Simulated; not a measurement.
{"formula": "Zn3(BO3)(PO4)", "space_group": "P-6", "property": "effective masses", "method": {"name": "r²SCAN without spin–orbit coupling or phonons, as the bare bands' conductivity masses, averaged over each edge's carriers at 300 K", "program": "The DFT code and BoltzTraP2 26.3.1", "known_error": "We have no test on bands as narrow as its holes', whose masses depend strongly on the functional, and whose real carriers often hop as small polarons, while in our tests the electrons' masses of 12 semiconductors were 8% off HSE06's."}, "notes": ["A carrier's mass is the harmonic mean over directions.", "The distance to the next band is the least at one k-point, among the states within 0.1 eV of the edge.", "A density-of-states mass gives the effective density of states at 300 K, and can lie under the conductivity mass where a band isn't parabolic.", "The remaining notes are on the crystal's structure and ground state.", "The gap in r²SCAN is typically 20 to 30% too narrow, by our tests."], "values": {"electron_mass_mₑ": 0.46, "electron_masses_by_direction_mₑ": {"in the ab plane": 0.44, "along c": 0.5}, "electron_density_of_states_mass_mₑ": 0.45, "effective_density_of_conduction_states_at_300_K_per_cm3": 7.6e+18, "conduction_bottom_at": "Γ", "distance_to_the_next_conduction_band_eV": 0.85, "hole_mass_mₑ": 11, "hole_masses_by_direction_mₑ": {"in the ab plane": 22, "along c": 5.6}, "hole_density_of_states_mass_mₑ": 9.4, "effective_density_of_valence_states_at_300_K_per_cm3": 7.2e+20, "valence_top_at": "K", "distance_to_the_next_valence_band_eV": 0.0}, "structure": {"cell": {"a": 8.431, "c": 13.012}, "sites": [["Zn", "6l", 0.0015, 0.3388, 0.2443], ["Zn", "6l", 0.0217, 0.6952, 0.1175], ["Zn", "6l", 0.3502, 0.3466, 0.3857], ["B", "2g", 0, 0, 0.2151], ["B", "2h", "1/3", "2/3", 0.2238], ["B", "2i", "2/3", "1/3", 0.3063], ["P", "3j", 0.371, 0.0226, 0], ["P", "3k", 0.0205, 0.3217, 0.5], ["O", "3j", 0.1751, 0.3807, 0], ["O", "3j", 0.3053, 0.1623, 0], ["O", "3k", 0.066, 0.5235, 0.5], ["O", "3k", 0.373, 0.1874, 0.5], ["O", "6l", 0.0999, 0.2866, 0.4015], ["O", "6l", 0.1884, 0.1105, 0.214], ["O", "6l", 0.2144, 0.7338, 0.2264], ["O", "6l", 0.4828, 0.0497, 0.0987], ["O", "6l", 0.5659, 0.4204, 0.3053]], "relaxed_in": "r²SCAN", "starting_structure": "a measured one from the Crystallography Open Database"}, "ground_state": {"method": "r²SCAN", "program": "dft", "energy_above_hull_meV_per_atom": 4, "magnetic_order": "none"}, "run_times": {"this_property": ["r²SCAN single point with band energies, 5 runs (72 atoms, 18 k-points): from 31 s (bands at 15 k-points) to 8.9 min (bands at 320 k-points) on 16 vCPUs (AMD EPYC), summing to 20 min.", "BoltzTraP2, band interpolation and Boltzmann transport (72 atoms, 10 bands, 117 irreducible k-points): 4 s on 4 vCPUs (AMD EPYC).", "Together these used 5.3 vCPU-hours."]}}